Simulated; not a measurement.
{"series": "Capture at the (+1/0) level of Se on an anion's site, in several hosts", "what_changes": "the host", "about": "These values are gathered from the members' own records, and the series may have further members that aren't given here. A pair of members is compared in the methods that have both. The methods disagree on it if two put it in opposite orders, each by more than any stated margin, and it's otherwise too close to tell if one is within that margin. Signs are counted likewise. A percentage is null where the mean size is within the margin. Agreement between methods doesn't show that they're right.", "quantities": [{"quantity": "the level above the valence band, in eV", "methods_and_checks": ["DFT, in supercells of 120 to 224 sites, with the screened hybrid HSE06, r²SCAN with 1/ε∞ of exact exchange (DD-r²SCAN), the middle-range hybrid HISS and plain r²SCAN. Each has its own band edges and its own curves, along the line between the two charges' minima. A small v is a vacancy. HSE06's levels passed their lab check, missing 55 measured ones, mostly in Si, Ge and GaN, by 0.13 eV on average (10% of the gap), while HISS's and r²SCAN's failed it. HSE06's differences within a host missed by 0.14 eV, nearly their own mean size, its only three in oxides were about 0.4 eV too shallow, and no gate oxide or silicon nitride was checked."], "members": [{"member": "Se_O in wurtzite ZnO", "HSE06": 0.31, "DD-r²SCAN": 0.69, "HISS": 0.69}, {"member": "Se_O in bixbyite In₂O₃", "note": "+1 is never the stable charge.", "HSE06": 1.37, "DD-r²SCAN": 1.8, "HISS": 1.74}, {"member": "Se_O in β-Ga₂O₃", "note": "It lies on site 1 of O's 3 kinds (3 Ga at a mean 1.91 Å in the crystal). +1 is never the stable charge.", "HSE06": 1.44, "DD-r²SCAN": 2.09, "HISS": 1.99}, {"member": "Se_O in monoclinic ZrO₂", "note": "It lies on site 2 of O's 2 kinds (3 Zr at a mean 2.09 Å in the crystal). +1 is never the stable charge. Its own record has further notes. In Se_O(+1), Se has left its site.", "HSE06": 2.01, "DD-r²SCAN": 2.33, "HISS": 2.5, "r²SCAN": 1.32}, {"member": "Se_N in wurtzite AlN", "HSE06": 5.2, "DD-r²SCAN": 5.7, "HISS": 5.78, "r²SCAN": 4.56}, {"member": "Se_O in monoclinic HfO₂", "note": "It lies on site 2 of O's 2 kinds (3 Hf at a mean 2.08 Å in the crystal). +1 is never the stable charge. Its own record has further notes. In Se_O(+1), Se has left its site.", "HSE06": 1.98, "DD-r²SCAN": 2.38, "HISS": 2.47, "r²SCAN": 1.3}, {"member": "Se_O in α-quartz SiO₂", "note": "Its own record has further notes.", "HSE06": 2.12, "DD-r²SCAN": 3.75, "HISS": 2.77, "r²SCAN": 1.31}, {"member": "Se_O in α-Al₂O₃", "note": "+1 is never the stable charge.", "HSE06": 2.35, "DD-r²SCAN": 3.32, "HISS": 2.88, "r²SCAN": 1.65}]}, {"quantity": "the mean of the two charges' relaxation energies, in eV", "methods_and_checks": ["DFT, in supercells of 120 to 224 sites, with the screened hybrid HSE06, r²SCAN with 1/ε∞ of exact exchange (DD-r²SCAN), the middle-range hybrid HISS and plain r²SCAN. Each has its own band edges and its own curves, along the line between the two charges' minima. A small v is a vacancy. These missed their lab check: 20 in HSE06, mostly in GaN, were too large by 0.17 eV on average (53% of their mean), as an offset and not a factor, though changes within a host were good to 28%."], "members": [{"member": "Se_O in wurtzite ZnO", "note": "HSE06's rests on an extended curve.", "HSE06": 0.56, "DD-r²SCAN": 0.61, "HISS": 0.71}, {"member": "Se_O in bixbyite In₂O₃", "note": "+1 is never the stable charge.", "HSE06": 1.08, "HISS": 1.27, "r²SCAN": 0.86}, {"member": "Se_O in β-Ga₂O₃", "note": "It lies on site 1 of O's 3 kinds (3 Ga at a mean 1.91 Å in the crystal). +1 is never the stable charge.", "HSE06": 1.03, "DD-r²SCAN": 1.05, "HISS": 1.09, "r²SCAN": 0.84}, {"member": "Se_O in monoclinic ZrO₂", "note": "It lies on site 2 of O's 2 kinds (3 Zr at a mean 2.09 Å in the crystal). +1 is never the stable charge. Its own record has further notes. In Se_O(+1), Se has left its site.", "HSE06": 1.12, "DD-r²SCAN": 1.14, "HISS": 1.22, "r²SCAN": 0.96}, {"member": "Se_N in wurtzite AlN", "note": "HSE06's, DD-r²SCAN's, HISS's and r²SCAN's rest on an extended curve.", "HSE06": 1.29, "DD-r²SCAN": 1.38, "HISS": 1.4, "r²SCAN": 1.28}, {"member": "Se_O in monoclinic HfO₂", "note": "It lies on site 2 of O's 2 kinds (3 Hf at a mean 2.08 Å in the crystal). +1 is never the stable charge. Its own record has further notes. In Se_O(+1), Se has left its site.", "HSE06": 1.13, "DD-r²SCAN": 1.17, "r²SCAN": 1.0}, {"member": "Se_O in α-quartz SiO₂", "note": "Its own record has further notes.", "HSE06": 1.01, "DD-r²SCAN": 1.08, "r²SCAN": 0.95}, {"member": "Se_O in α-Al₂O₃", "note": "+1 is never the stable charge.", "HSE06": 1.18, "HISS": 1.27, "r²SCAN": 1.11}]}, {"quantity": "the classical barrier to capturing an electron, in eV, where the level is in the gap and the curves give one under 2.5", "methods_and_checks": ["DFT, in supercells of 120 to 224 sites, with the screened hybrid HSE06, r²SCAN with 1/ε∞ of exact exchange (DD-r²SCAN), the middle-range hybrid HISS and plain r²SCAN. Each has its own band edges and its own curves, along the line between the two charges' minima. A small v is a vacancy. These missed their lab check: half of 16 in HSE06 were 0.12 to 2.3 eV where the measured activation energy is under 0.09, so a high one doesn't show that the real capture is slow."], "members": [{"member": "Se_O in wurtzite ZnO"}, {"member": "Se_O in bixbyite In₂O₃", "note": "+1 is never the stable charge.", "HSE06": 0.0, "DD-r²SCAN": 0.02, "HISS": 0.02, "r²SCAN": 0.0}, {"member": "Se_O in β-Ga₂O₃", "note": "It lies on site 1 of O's 3 kinds (3 Ga at a mean 1.91 Å in the crystal). +1 is never the stable charge."}, {"member": "Se_O in monoclinic ZrO₂", "note": "It lies on site 2 of O's 2 kinds (3 Zr at a mean 2.09 Å in the crystal). +1 is never the stable charge. Its own record has further notes. In Se_O(+1), Se has left its site. DD-r²SCAN's and HISS's rest on an extended curve."}, {"member": "Se_N in wurtzite AlN", "note": "HSE06's, DD-r²SCAN's, HISS's and r²SCAN's rest on an extended curve.", "DD-r²SCAN": 0.03, "HISS": 0.05}, {"member": "Se_O in monoclinic HfO₂", "note": "It lies on site 2 of O's 2 kinds (3 Hf at a mean 2.08 Å in the crystal). +1 is never the stable charge. Its own record has further notes. In Se_O(+1), Se has left its site. r²SCAN's rests on an extended curve."}, {"member": "Se_O in α-quartz SiO₂", "note": "Its own record has further notes. HSE06's is over 2.5."}, {"member": "Se_O in α-Al₂O₃", "note": "+1 is never the stable charge. HSE06's is over 2.5."}]}, {"quantity": "the classical barrier to capturing a hole, in eV, where the level is in the gap and the curves give one under 2.5", "methods_and_checks": ["DFT, in supercells of 120 to 224 sites, with the screened hybrid HSE06, r²SCAN with 1/ε∞ of exact exchange (DD-r²SCAN), the middle-range hybrid HISS and plain r²SCAN. Each has its own band edges and its own curves, along the line between the two charges' minima. A small v is a vacancy. These missed their lab check: half of 16 in HSE06 were 0.12 to 2.3 eV where the measured activation energy is under 0.09, so a high one doesn't show that the real capture is slow."], "members": [{"member": "Se_O in wurtzite ZnO", "note": "HSE06's, DD-r²SCAN's and HISS's rest on an extended curve.", "HSE06": 0.02, "DD-r²SCAN": 0.01, "HISS": 0.0}, {"member": "Se_O in bixbyite In₂O₃", "note": "+1 is never the stable charge. HSE06's, DD-r²SCAN's, HISS's and r²SCAN's rest on an extended curve.", "r²SCAN": 0.0}, {"member": "Se_O in β-Ga₂O₃", "note": "It lies on site 1 of O's 3 kinds (3 Ga at a mean 1.91 Å in the crystal). +1 is never the stable charge. HSE06's and DD-r²SCAN's rest on an extended curve.", "HSE06": 0.09, "r²SCAN": 0.0}, {"member": "Se_O in monoclinic ZrO₂", "note": "It lies on site 2 of O's 2 kinds (3 Zr at a mean 2.09 Å in the crystal). +1 is never the stable charge. Its own record has further notes. In Se_O(+1), Se has left its site. HSE06's, DD-r²SCAN's and HISS's rest on an extended curve.", "r²SCAN": 0.08}, {"member": "Se_N in wurtzite AlN", "note": "HSE06's is over 2.5."}, {"member": "Se_O in monoclinic HfO₂", "note": "It lies on site 2 of O's 2 kinds (3 Hf at a mean 2.08 Å in the crystal). +1 is never the stable charge. Its own record has further notes. In Se_O(+1), Se has left its site. HSE06's, DD-r²SCAN's and HISS's rest on an extended curve.", "r²SCAN": 0.06}, {"member": "Se_O in α-quartz SiO₂", "note": "Its own record has further notes.", "r²SCAN": 0.05}, {"member": "Se_O in α-Al₂O₃", "note": "+1 is never the stable charge."}]}]}